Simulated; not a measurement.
{"formula": "Pb2(PO4)I", "space_group": "P2_1/c", "property": "effective masses", "method": {"name": "r²SCAN without spin–orbit coupling or phonons, as the bare bands' conductivity masses, averaged over each edge's carriers at 300 K", "program": "The DFT code and BoltzTraP2 26.3.1"}, "notes": ["A carrier's mass is the harmonic mean over directions.", "The distance to the next band is the least at one k-point, among the states within 0.1 eV of the edge.", "Spin–orbit coupling on its heavy atoms can change the masses markedly.", "Coordinates of k are in the reciprocal axes of the conventional cell.", "The remaining notes are on the crystal's structure and ground state.", "The gap in r²SCAN is typically 20 to 30% too narrow, by our tests.", "With spin–orbit coupling a gap in r²SCAN is usually too narrow, so it needn't be nearer the real one than the gap without."], "caution": "Some of these results are doubtful; see the notes after them.", "structure": {"cell": {"a": 9.169, "b": 8.771, "c": 8.648, "beta": 111.19}, "sites": [["Pb", "4e", 0.1522, 0.2029, 0.0441], ["Pb", "4e", 0.2694, 0.6752, 0.975], ["P", "4e", 0.0401, 0.5496, 0.2307], ["O", "4e", 0.0825, 0.5969, 0.4144], ["O", "4e", 0.0926, 0.1153, 0.7268], ["O", "4e", 0.1137, 0.6664, 0.1463], ["O", "4e", 0.1402, 0.0618, 0.3594], ["I", "4e", 0.4991, 0.0621, 0.7513]], "relaxed_in": "r²SCAN", "starting_structure": "a calculated one from the Materials Project"}, "values": {"electron_mass_mₑ": 0.56, "electron_masses_by_direction_mₑ": {"along b": 0.37, "at 4° from the normal to the bc plane": 0.52, "at 4° from c": 1.3}, "electron_density_of_states_mass_mₑ": 0.62, "effective_density_of_conduction_states_at_300_K_per_cm3": 1.2e+19, "conduction_bottom_at": "Γ", "distance_to_the_next_conduction_band_eV": 0.29, "hole_mass_mₑ": 3.2, "hole_masses_by_direction_mₑ": {"along b": 1.7, "at 15° from [10−1]": 4.2, "at 11° from [101]": 9.9}, "hole_density_of_states_mass_mₑ": 4.6, "effective_density_of_valence_states_at_300_K_per_cm3": 2.5e+20, "valence_top_at": "near k = (0.33, 0, −0.47)", "distance_to_the_next_valence_band_eV": 0.0}, "ground_state": {"method": "r²SCAN", "program": "dft", "energy_above_hull_meV_per_atom": 0, "magnetic_order": "none"}, "notes_on_the_results": {"notes": ["The remaining notes are on the crystal's structure and ground state.", "The ground state's band edges weren't searched for again with spin–orbit coupling, so its gap with that may be too wide."], "on_the_method": {"known_error": "We have no test on bands as narrow as its holes', whose masses depend strongly on the functional, and whose real carriers often hop as small polarons."}}, "run_times": {"this_property": ["r²SCAN single point with band energies, 6 runs (32 atoms, 16 k-points): from 18 s (bands at 28 k-points) to 84 s (bands at 320 k-points) on 16 vCPUs (AMD EPYC), summing to 5.8 min.", "r²SCAN single point with band energies (32 atoms, 16 k-points, bands at 1 k-point): 30 s on 4 vCPUs (AMD EPYC).", "BoltzTraP2, band interpolation and Boltzmann transport (32 atoms, 9 bands, 509 irreducible k-points): 18 s on 4 vCPUs (AMD EPYC).", "Together these used 95 vCPU-minutes."]}}